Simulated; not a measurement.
{"formula": "C4H12BKO12Sr", "space_group": "P1", "property": "point defect", "of": {"defect": "O vacancy", "site": ["O", "1a", 0.5025, 0.0314, 0.1371]}, "method": {"name": "r²SCAN+rVV10 supercell at one k-point, searched from several starting structures in PBEsol, corrected for its size, and set against HSE06's band edges", "program": "VASP 6.6.1, with our DFT code for the band edges and the permittivity, and pydefect 0.10.1 for the correction", "known_error": "Seven anion vacancies' levels were 0.6 eV from measured ones on average; formation energies were 0.5 eV off for Schottky and Frenkel pairs, nearly all in halides, and a like calculation of neutral oxygen vacancies was 0.8 eV off."}, "notes": ["The remaining notes are on the crystal's structure and ground state.", "The gap in r²SCAN+rVV10 is typically 20 to 30% too narrow, by our tests."], "caution": "Some of these results are doubtful; see the notes after them.", "values": {"stable_charges": null, "transition_levels": null, "formation_energy_with_fermi_level_at_valence_band_top_eV": null, "formation_energy_with_fermi_level_in_mid_gap_eV": null}, "structure": {"cell": {"a": 6.381, "b": 6.748, "c": 7.044, "alpha": 83.58, "beta": 73.29, "gamma": 75.94}, "sites": [["K", "1a", -0.0043, 0.0019, -0.0025], ["Sr", "1a", 0.3028, 0.4438, 0.1847], ["H", "1a", 0.0132, 0.7061, 0.723], ["H", "1a", 0.1225, 0.8542, 0.4184], ["H", "1a", 0.2246, 0.1017, 0.549], ["H", "1a", 0.3685, 0.89, 0.5892], ["H", "1a", 0.4797, 0.0238, 0.0085], ["H", "1a", 0.5181, 0.8896, 0.1905], ["H", "1a", 0.5756, 0.2024, 0.6861], ["H", "1a", 0.6183, 0.6329, 0.3975], ["H", "1a", 0.7045, 0.0041, 0.5832], ["H", "1a", 0.8285, 0.3869, 0.6942], ["H", "1a", 0.8387, 0.2712, 0.38], ["H", "1a", 0.9215, 0.7571, 0.4285], ["B", "1a", 0.8024, 0.483, 0.1463], ["C", "1a", 0.2039, 0.4005, 0.7325], ["C", "1a", 0.6, 0.6684, 0.7767], ["C", "1a", 0.7867, 0.4923, 0.8132], ["C", "1a", 0.9961, 0.5669, 0.8162], ["O", "1a", 0.0595, 0.7856, 0.3379], ["O", "1a", 0.2167, 0.9588, 0.5815], ["O", "1a", 0.2436, 0.3643, 0.5529], ["O", "1a", 0.3172, 0.3051, 0.848], ["O", "1a", 0.4233, 0.7201, 0.9099], ["O", "1a", 0.5025, 0.0314, 0.1371], ["O", "1a", 0.6008, 0.6102, 0.2695], ["O", "1a", 0.6402, 0.7533, 0.602], ["O", "1a", 0.7252, 0.1364, 0.6064], ["O", "1a", 0.7283, 0.3906, 0.9996], ["O", "1a", 0.9269, 0.3315, 0.2596], ["O", "1a", 0.9632, 0.6026, 0.0165]], "relaxed_in": "r²SCAN+rVV10", "starting_structure": "a measured one from the Crystallography Open Database"}, "ground_state": {"method": "r²SCAN+rVV10", "program": "our DFT code", "energy_above_hull_meV_per_atom": 69, "magnetic_order": "none"}, "notes_on_the_results": {"notes": ["Charges from +2 to −2 were calculated, in a supercell of 124 atoms whose images lie 10.3 Å apart. There, at one mean-value k-point, away from Γ, VASP relaxed 16 defect structures with PBEsol, and then, with r²SCAN+rVV10, the best at each charge that the defect held. A relaxation stops, often at its first step in the second functional, once it is predicted to gain under 4 meV more in the first or 8 meV in the second, and that gain is counted. One that runs out of steps may have up to 50 meV left. The size correction (after Kumagai and Oba) uses a static permittivity of 5.0 to 5.7 by axis. Of three sites it is on the one that is lowest at a charge of 0, by 0.03 and 1.78 eV in PBEsol. Its other charges were started only there, and on another site its levels may differ. Of the twelve sites that O has, only three were calculated.", "The band edges are HSE06's, by our DFT code, 6.2 eV apart. Aligned by the mean electrostatic potential, HSE06's valence-band top lies 0.79 eV below r²SCAN+rVV10's, and its conduction-band bottom 0.55 eV above r²SCAN+rVV10's, whose gap is 4.83 eV with the supercell's settings. Unless it is said below, a deep level stays put while those edges move, so its depth changes by that edge's shift.", "The defect's levels aren't settled, since at a charge of +2, +1 and −1 a run didn't finish or didn't settle.", "The study goes on without counting those runs of the defect, so none of the numbers below is settled. That leaves no calculated state at a charge of +2 and +1, though one there may be stable. It may lie far lower, so any formation energy below may be far too high, and any charge beyond those that were calculated is a guess. As the Fermi level rises through the gap, the defect's charge goes from 0 to −1, then −2. (0/−1) lies 5.52 eV above the valence-band top and 0.66 eV below the conduction-band bottom. (−1/−2) lies 6.11 eV above the valence-band top and 0.07 eV below the conduction-band bottom.", "At a charge of 0, its 2 nearest H (at first 0.97 Å away) move about 0.55 Å inwards, and two H have formed a bond of 0.75 Å. At a charge of −1, with one unpaired electron and 48% of the atoms' spin on one C, its 2 nearest H (at first 0.97 Å away) move about 0.6 Å inwards, and two H have formed a bond of 0.75 Å. At a charge of −2, its 2 nearest H (at first 0.97 Å away) move about 0.6 Å inwards, and two H have formed a bond of 0.75 Å.", "Formation energy, not settled: 1.14 eV with the Fermi level in mid-gap (1.14 eV at the valence-band top and 0.41 eV at the conduction-band bottom), with a chemical potential, counted from the element at 0 K, of −2.29 eV for O, in equilibrium with elemental C, solid H₂O from the Materials Project, solid K₂B₄O₅(OH)₄·H₂O, solid KHCO₃ from the Materials Project and solid KB₅O₇(OH)₂·H₂O from the Materials Project. By these energies the crystal can't form from H₂ and O₂ at 1000 K and 1 bar (−0.71 eV for H and −1.10 eV for O), so, of the growths that its competing phases allow, the one that needs the least of those gases is taken, whether or not it is the best. These energies put the crystal 69 meV per atom above its competing phases of other formulas, so it is taken as level with them, which narrows the chemical potentials' range or fixes them.", "At a charge of −1 the defect can capture a hole from the valence-band top, which frees 5.52 eV. Its luminescence isn't settled, since its levels aren't, so these numbers are only for information. The atoms then move, by 2.6 amu^½ Å in mass-weighted distance, and give 1.41 eV to phonons, so the emission peaks at 4.10 eV. Of that relaxation, 0.28 eV is the correction for the cell's size, mostly for the ions' polarisation beyond it. The motion and its forces are only those within the cell. By the forces that set off that motion, the phonons' mean energy is 137 meV, and so the Huang–Rhys factor is 10. That makes the band 1.03 eV wide at half its height in the cold, and 1.04 eV at 300 K. The two states' parabolas cross 3.0 eV up, which is the classical barrier to capture without light. Any error in HSE06's gap passes into these energies.", "At a charge of +2, +1 and −1 at least one starting structure didn't settle, or rearranged the whole cell, and is left out. That near the conduction-band bottom, and at so high a charge, (−1/−2) may not lie in the gap at all, given the error of the correction for the cell's size."]}, "run_times": {"this_property": ["Our DFT code, r²SCAN single point, 2 runs (31 atoms): 7 s (36 k-points) and 22 s (140 k-points) on 16 vCPUs (AMD EPYC).", "Our DFT code, r²SCAN single point with band energies, 3 runs (31 atoms, 36 k-points): from 9 s (bands at 15 k-points) to 19 s (bands at 151 k-points) on 16 vCPUs (AMD EPYC), summing to 38 s.", "Our DFT code, HSE06 single point with band energies (31 atoms, 3×3×3 k-mesh, bands at 1 k-point): 92 s on 16 vCPUs (Intel Xeon).", "Our DFT code, r²SCAN single point with band energies (31 atoms, 80 k-points, bands at 4 k-points): 25 s on 16 vCPUs (Intel Xeon).", "Our DFT code, r²SCAN DFPT Γ-point phonons, permittivity and Born charges with their ground state (31 atoms, 36 k-points, further k-points of its own for the field's response): 2.4 min on 16 vCPUs (Intel Xeon).", "pydefect, finite-size charge corrections, 10 runs: 2 to 3 s each on 4 vCPUs, summing to 26 s.", "Its runs, timed or not, include those on the perfect crystal, and any on an element, but not those behind its hull of competing phases."]}}